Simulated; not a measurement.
{"formula": "Tl2AlCr2Te6", "space_group": "C2/m", "property": "magnetic ground state among collinear orders", "method": {"name": "r²SCAN+rVV10", "program": "dft", "known_error": "On metals of V to Ni other than oxides and halides in our tests, it told rightly whether a magnet has a net moment or is an antiferromagnet in 82 of 96, made strong magnets' net moments 14% too large on average, and gave moments to 13 of 22 that have no magnetic order. Its competing phases and elements may have used any of our builds. Put on one zero, their energies agreed within 0.13 meV per atom in nine of ten, but about one magnetic run in fifty ended in another state."}, "notes": ["The moments are spins alone, and a site's is that within a sphere whose radius is about 0.4 of its atom's shortest bond.", "A label such as Te1 counts that element's sites, in the structure's order.", "The values with spin–orbit coupling rest on a further run, with no atom moved and the spins started along c. All the others leave it out.", "The polarisation is averaged over about 0.1 eV.", "Moments that are too large can reverse the polarisation's sign, as they do in iron.", "In our tests, without rVV10, r²SCAN made most magnetic metals' net moments too large, a few by over half. A weak moment can be several times too large, and even a large one may not be real."], "caution": "Some of these results are doubtful; see the notes after them.", "structure": {"cell": {"a": 6.936, "b": 12.122, "c": 8.1, "beta": 106.83}, "sites": [["Tl", "4g", 0, 0.1639, 0], ["Al", "2c", 0, 0, 0.5], ["Cr", "4h", 0, 0.3293, 0.5], ["Te", "4i", 0.2746, 0, 0.3106], ["Te", "8j", 0.2343, 0.1674, 0.6944]], "relaxed_in": "r²SCAN+rVV10", "starting_structure": "a calculated one from the Alexandria database"}, "values": {"magnetic_order": "ferromagnetic", "kind_of_order_is_decided_in_this_method": false, "net_moment_μB_per_formula_unit": 5.61, "magnetisation_T": 0.2, "site_moments_μB": {"Al": 0.06, "Cr": 3.13, "Te1": -0.11, "Te2": -0.13}, "spin_polarisation_at_fermi_level_percent": 30, "with_spin_orbit": {"sizes_of_spin_moments_μB": {"Cr": 3.14}, "net_spin_moment_μB_per_formula_unit": 5.81}, "without_it_on_the_same_k_points": {"sizes_of_spin_moments_μB": {"Cr": 3.13}, "net_spin_moment_μB_per_formula_unit": 5.71}, "list_of_orders": [{"order": "parallel spins", "energy_meV_per_magnetic_atom": 0}, {"order": "spins opposed in none of the Cr–Cr pairs at 3.97 Å, none at 4.15 Å and all at 8.04 Å", "energy_meV_per_magnetic_atom": 2.1}, {"order": "spins opposed in none of the Cr–Cr pairs at 3.97 Å, all at 4.15 Å and none at 8.04 Å", "energy_meV_per_magnetic_atom": 13.3}, {"order": "spins opposed in none of the Cr–Cr pairs at 3.97 Å, all at 4.15 Å and all at 8.04 Å", "energy_meV_per_magnetic_atom": 15.1}, {"order": "spins opposed in all of the Cr–Cr pairs at 3.97 Å, none at 4.15 Å and none at 8.04 Å", "energy_meV_per_magnetic_atom": 38}]}, "ground_state": {"method": "r²SCAN+rVV10", "program": "dft", "energy_above_hull_meV_per_atom": 56}, "notes_on_the_results": {"notes": ["By their coarse meshes of k-points, the list's energies can be several meV off.", "The magnetic order is undecided, since the lowest states are too close to rank with confidence. One of them has opposed spins and no net moment, and the values are for another.", "This is the lowest state found from 11 collinear starts. The list's distances and energies, per Cr, are from rougher runs with fewer k-points, on the structure relaxed from parallel spins. With the two compared states relaxed and with the full k-points, the best other state lies 1.2 meV per Cr higher. The list leaves out further states, from +15.3 up."]}}